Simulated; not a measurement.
{"formula": "Ti2CrB6", "space_group": "P6/mmm", "property": "electric field gradients and quadrupole couplings", "method": {"name": "r²SCAN", "program": "dft", "known_error": "In our tests on 74 crystals, none a known magnet or with a U, 83 quadrupole couplings lay typically 10% from the measured ones, but small ones can be far off, and in four salts with nearly degenerate d orbitals Fe's Mössbauer splittings were mostly 1.6 to 3 times too large."}, "notes": ["The gradients are for atoms at rest. Vzz is the tensor's principal value of largest size. A coupling is the size of eQVzz/h, for the isotope's tabulated quadrupole moment Q (Stone, IAEA, INDC(NDS)-0833, 2021).", "The gradients are those of the magnetic state, whose order, uneven filling of the orbitals or slight distortion can give a site a gradient or an asymmetry that the structure's symmetry forbids. Where it makes a site's atoms differ, the largest is given. An NQR line leaves out the hyperfine field of that order, which would split it.", "The remaining notes are on the crystal's structure and ground state.", "r²SCAN puts the magnetic metals Cr, Fe and Co too low in energy beside many of their compounds, so one that has been made can seem unstable, most of all where that element is among its competing phases.", "r²SCAN can give a metal moments that are too large, or that the real one lacks, and can choose the wrong order."], "caution": "Some of these results are doubtful; see the notes after them.", "values": {"sites": {"Ti": {"Vzz_1e21_V_per_m2": 1.78, "asymmetry": 0.0, "isotope": "49Ti", "quadrupole_coupling_size_MHz": 10.6, "highest_NQR_line_MHz": 2.28}, "Cr": {"Vzz_1e21_V_per_m2": 1.22, "asymmetry": 0.0, "isotope": "53Cr", "quadrupole_coupling_size_MHz": 4.41, "highest_NQR_line_MHz": 2.21}, "B": {"Vzz_1e21_V_per_m2": -0.42, "asymmetry": 0.92, "Vzz_axis": "at right angles to c", "isotope": "11B", "quadrupole_coupling_size_MHz": 0.409, "highest_NQR_line_MHz": 0.231}}}, "structure": {"cell": {"a": 5.202, "c": 3.181}, "sites": [["Ti", "2c", "1/3", "2/3", 0], ["Cr", "1a", 0, 0, 0], ["B", "6k", 0.3316, 0, 0.5]], "relaxed_in": "r²SCAN", "starting_structure": "a calculated one from the Alexandria database"}, "ground_state": {"method": "r²SCAN", "program": "dft", "energy_above_hull_meV_per_atom": 12, "magnetic_order": "ferromagnetic"}, "notes_on_the_results": {"notes": ["By Löwdin's projections, B's p orbital along the axis of Vzz holds 0.89 electrons, and the two across it 0.89 each on average. These counts move charge from anions to cations, so they compare only between sites with like neighbours, and to about 0.03 electron. In our tests an imbalance of under 0.2 electron followed the gradient poorly.", "At Ti and Cr, a coarser mesh of k-points may change the gradient by up to a quarter, or by 0.04 × 10²¹ V/m² where it is small.", "Where the asymmetry is near 1, Vzz's sign and axis say little."]}, "run_times": {"this_property": ["r²SCAN single point with electric field gradients, 2 runs (9 atoms, spin-polarised): 21 s (2,880 k-points) and 42 s (6,656 k-points) on 16 vCPUs (AMD EPYC).", "r²SCAN single point (9 atoms, 1,600 k-points, spin-polarised): 51 s on 4 vCPUs (AMD EPYC).", "Together these used 20 vCPU-minutes."]}}